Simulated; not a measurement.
{"material": "amorphous Ti₅₁Te₄₉ oxide", "nominal_atomic_percent": {"O": 66.67, "Te": 16.33, "Ti": 17.0}, "how_its_cells_were_made": "The learned potential PET-MAD-S 1.6 cooled 6 melts of about 100 atoms (starting temperature 3000 to 3300 K) at 65 to 73 K/ps, with its pressure corrected to DFT's, to 45% of their starting temperature, and then to 300 K in a few ps. VASP, in r²SCAN+rVV10 without spin, then relaxed each glass's atoms and volume at 0 K. Springs kept the hot anions from pairing. So fast a quench leaves more disorder than a real glass has, and the composition may really crystallise or unmix.", "cell": "Number 3 of 6. One cell's values scatter about the glass's.", "atoms_in_the_cell": {"O": 68, "Te": 17, "Ti": 17}, "structure": {"method": "A learned potential's quench, last relaxed in r²SCAN+rVV10 by our DFT code.", "cubic_cell_side_angstrom": 11.212, "positions_angstrom": {"O": [[4.45, 9.03, 9.72], [6.19, 0.19, 10.02], [5.43, 4.76, 2.27], [8.69, 10.55, 8.11], [4.8, 5.15, 11.19], [4.52, 10.37, 0.63], [2.61, 10.57, 8.6], [1.76, 9.69, 11.2], [0.31, 1.23, 4.39], [7.95, 9.72, 5.26], [0.16, 6.77, 8.14], [5.64, 1.09, 3.55], [4.63, 4.77, 7.85], [9.88, 1.08, 1.98], [10.71, 8.9, 1.43], [3.2, 1.08, 10.56], [7.54, 2.18, 0.23], [4.15, 6.98, 3.19], [2.51, 2.86, 5.23], [6.87, 5.62, 6.56], [2.11, 5.57, 9.31], [6.31, 10.95, 7.05], [11.0, 6.16, 2.29], [11.01, 4.27, 8.41], [1.07, 2.46, 9.71], [0.41, 3.98, 3.89], [7.36, 2.95, 2.47], [2.27, 10.88, 5.81], [0.79, 1.75, 7.08], [4.63, 1.83, 5.73], [10.17, 3.48, 6.05], [9.28, 8.29, 6.96], [9.85, 2.6, 10.42], [3.27, 2.49, 8.05], [8.36, 4.01, 8.11], [6.76, 5.98, 9.28], [11.14, 9.93, 4.57], [0.2, 9.77, 7.2], [0.01, 0.23, 9.04], [0.84, 10.97, 2.34], [4.66, 4.48, 5.23], [8.61, 5.23, 3.63], [0.61, 7.37, 10.79], [6.08, 7.63, 11.1], [5.21, 2.29, 1.19], [1.1, 2.55, 1.64], [9.99, 7.54, 4.42], [2.12, 5.01, 6.64], [2.67, 9.22, 3.63], [9.85, 3.8, 1.85], [9.52, 5.75, 10.09], [1.12, 7.48, 5.86], [7.44, 7.56, 3.48], [3.0, 0.78, 3.44], [8.86, 9.78, 2.79], [2.44, 4.95, 2.01], [7.72, 4.87, 0.41], [8.67, 7.31, 1.14], [8.48, 8.39, 10.1], [5.34, 8.83, 4.93], [7.17, 9.72, 0.98], [3.47, 7.2, 0.46], [7.24, 3.54, 4.94], [6.34, 2.43, 7.56], [8.75, 0.89, 4.33], [0.2, 4.62, 0.1], [9.55, 10.54, 10.79], [6.08, 3.3, 9.81]], "Te": [[7.04, 9.34, 3.56], [1.93, 6.7, 7.51], [8.9, 3.32, 3.58], [0.29, 1.01, 1.0], [4.6, 6.91, 10.15], [10.72, 2.18, 8.6], [7.21, 1.72, 9.58], [3.68, 8.03, 4.67], [6.36, 5.23, 4.78], [6.63, 1.24, 1.85], [2.93, 2.79, 9.86], [10.19, 9.77, 9.1], [4.02, 2.25, 3.88], [1.2, 8.23, 1.13], [6.51, 1.34, 6.04], [7.58, 9.27, 7.09], [9.68, 4.93, 7.17]], "Ti": [[1.71, 10.82, 4.07], [0.39, 5.78, 9.9], [10.8, 8.52, 5.76], [5.84, 9.73, 10.93], [9.98, 11.2, 3.56], [0.61, 4.42, 2.15], [9.52, 4.15, 0.06], [8.0, 6.73, 10.65], [0.65, 2.72, 5.26], [6.45, 4.6, 8.19], [3.19, 10.41, 10.33], [6.13, 3.97, 0.7], [1.42, 11.12, 7.38], [9.39, 6.8, 2.93], [3.97, 5.79, 1.75], [8.94, 9.21, 0.76], [3.59, 3.83, 6.68]]}}, "density": {"method": "The volume that VASP's r²SCAN+rVV10 gave after the learned potential's quench.", "known_error": "It was 4% from the measured density (root mean square) in 45 oxide glasses and dense films.", "g_per_cm3": 4.8}, "thermal_conductivity": {"method": "Calculated by the harmonic theory of Allen and Feldman, in r²SCAN+rVV10 without spin, by our plane-wave PAW DFT code. That relaxed the cell's atoms again at its volume, to 0.003 eV/Å, and found its force constants by perturbation theory, at 500 eV and Γ. They were interpolated to 4×4×4 wavevectors, with the long-ranged forces of the Born charges. A mode's diffusivity sums its couplings to the others by the heat flux, and we gave that sum's delta function a Gaussian's standard deviation of 1 meV, which is four spacings of the lower half of the modes. The modes have Bose–Einstein statistics, and the structure is frozen at every temperature. Anharmonicity, the long free paths of sound waves, any electrons' heat and a film's interfaces are left out.", "known_error": "It usually reads low, and it failed its check on films. For about 55 bulk oxide glasses at room temperature, it gave a median 0.8 of the measured value, and 0.65 to 1.1 for eight in ten. About a quarter of those were measured as diffusivities, which we multiplied by our own heat capacities. For 19 oxide and nitride films the median was 0.8 too, but that range was 0.5 to 1.6, and it predicted the changes between one laboratory's films no better than assuming none. In–Zn and In–Ga–Zn oxides read 0.45 to 0.75, and no oxide of Hf or Zr could be checked. Other temperatures are nearly unchecked, and the cold values can be much lower still, as Si₃N₄'s was at 100 K.", "cautions": ["Some of these results are doubtful; see the notes after them."], "at_300_k_w_per_m_k": 0.762, "along_x_y_and_z_at_300_k_w_per_m_k": [0.778, 0.749, 0.76], "by_temperature_w_per_m_k": {"100 K": 0.379, "150 K": 0.525, "200 K": 0.631, "250 K": 0.707, "300 K": 0.762, "400 K": 0.832, "500 K": 0.872, "600 K": 0.896}, "notes_on_the_results": {"cautions": ["In this cell, some interpolated modes away from Γ are imaginary, and are left out."]}}, "dielectric_response": {"method": "Perturbation theory in r²SCAN+rVV10 by our DFT code, on a shifted 2×2×2 mesh, with the ions' part from the harmonic modes at Γ. One soft mode can dominate that part in a cell.", "known_error": "These weren't themselves checked against measurements. In 356 oxide cells both constants were a median 2% above those of a method in VASP, whose static constant erred by about 25% against measured oxides. That one was 1.6 to 1.8 times too high for five of nine films with much La or Zr, and only 0.4 to 0.6 of the four highest measured constants, those of Nb₂O₅, SrTa₂O₆, LaLuO₃ and a bismuth borate.", "electronic_dielectric_constant": 4.98, "static_dielectric_constant": 25.6, "mean_born_charges_e": {"O": -2.48, "Te": 4.54, "Ti": 5.37}}, "run_times": ["r²SCAN+rVV10 relaxation, perturbation theory with a field and Allen–Feldman sums in our DFT code (102 atoms): 703 s on 16 vCPUs (AMD EPYC)."]}